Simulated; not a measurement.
{"formula": "PbCuF5", "space_group": "P-1", "property": "altermagnetism and spin splitting", "method": {"name": "r²SCAN+U (U = 3 eV on Cu)", "program": "dft", "known_error": "Its classing of a given order agreed with a second analysis for all 137 antiferromagnets in our tests, so it is as sure as the calculated order and structure."}, "notes": ["The values leave out spin–orbit coupling.", "The remaining notes are on the crystal's structure and ground state.", "In our tests on five chlorides and bromides, the gap in r²SCAN with a U was up to 1.5 eV too narrow. We have tested no fluoride, whose gap may be several eV too narrow.", "r²SCAN+U can choose the wrong magnetic order, or give one to a crystal that really has none.", "Where Cu is beyond divalent, the gap and the moments can be false: r²SCAN with a U gave both to LaCuO₃, whose films are paramagnetic metals (Wang et al., arXiv:2504.07369, 2025).", "With a U, an order of the d orbitals can distort a crystal far more than it really does."], "caution": "The crystal's structure or ground state is in some doubt; see the notes after the results.", "structure": {"cell": {"a": 5.566, "b": 5.573, "c": 7.533, "alpha": 70.73, "beta": 70.3, "gamma": 75.13}, "sites": [["Pb", "2i", 0.4416, 0.5531, 0.252], ["Cu", "1a", 0, 0, 0], ["Cu", "1b", 0, 0, 0.5], ["F", "2i", 0.0885, 0.8955, 0.2608], ["F", "2i", 0.1449, 0.3018, 0.3594], ["F", "2i", 0.2204, 0.2438, 0.8976], ["F", "2i", 0.3336, 0.7061, 0.9513], ["F", "2i", 0.3804, 0.7293, 0.5128]], "relaxed_in": "r²SCAN+U (U = 3 eV on Cu)", "starting_structure": "a calculated one from the Alexandria database"}, "values": {"is_altermagnet": false, "largest_spin_moment_within_a_sphere_μB": 0.77}, "ground_state": {"method": "r²SCAN+U", "program": "dft", "energy_above_hull_meV_per_atom": 100, "magnetic_order": "antiferromagnetic"}, "notes_on_the_results": {"notes": ["In the calculated order, spins are opposed in all of the Cu1–Cu2 pairs at 3.77 Å. An element's sites are numbered as they come in the structure. The real crystal's pattern can be another.", "It isn't an altermagnet, since a translation takes one spin's atoms to the other's, which makes the two spins' bands the same at every k-point. None of the orders that were searched is one.", "The remaining notes are on the crystal's structure and ground state.", "The crystal's relaxation began in space group C2/c with 14 atoms in the primitive cell, and didn't keep that symmetry.", "The ground state's band edges weren't searched for again with spin–orbit coupling, so its gap with that may be too wide."]}}